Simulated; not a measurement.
{"formula": "C13H9BCl3N", "space_group": "P-1", "property": "spin–orbit splittings at the band edges", "method": {"name": "r²SCAN with spin–orbit coupling", "program": "dft", "known_error": "In our tests on 11 semiconductors with no atom heavier than tellurium, r²SCAN's split-off energies were typically 5% under the measured ones (in Carrier and Wei, arXiv:cond-mat/0403409), while its gaps are usually too narrow, and its spin splittings have had only one test against measurement (Sakano et al., arXiv:1205.3005)."}, "notes": ["The bands, and so the gap, were made self-consistent with spin–orbit coupling, with no atom moved.", "The crystal has an inversion, which with time reversal keeps every level twofold, so no band's spins are split.", "Coordinates of k are in the reciprocal axes of the conventional cell."], "caution": "The crystal's structure or ground state is in some doubt; see the notes after the results.", "structure": {"cell": {"a": 8.734, "b": 9.222, "c": 9.374, "alpha": 84.09, "beta": 63.9, "gamma": 62.96}, "sites": [["C", "2i", 0.0055, 0.1962, 0.003], ["C", "2i", 0.0063, 0.2488, 0.3883], ["C", "2i", 0.0344, 0.8097, 0.8364], ["C", "2i", 0.0674, 0.234, 0.2217], ["C", "2i", 0.1276, 0.2595, 0.9042], ["C", "2i", 0.1358, 0.792, 0.5113], ["C", "2i", 0.1537, 0.2838, 0.7447], ["C", "2i", 0.1774, 0.8541, 0.7298], ["C", "2i", 0.2249, 0.8487, 0.5701], ["C", "2i", 0.2257, 0.3035, 0.9666], ["C", "2i", 0.2624, 0.3583, 0.6534], ["C", "2i", 0.3284, 0.388, 0.8727], ["C", "2i", 0.3437, 0.4153, 0.7213], ["H", "2i", 0.0657, 0.2984, 0.4376], ["H", "2i", 0.0682, 0.8403, 0.0425], ["H", "2i", 0.0822, 0.2441, 0.6996], ["H", "2i", 0.1835, 0.7773, 0.3831], ["H", "2i", 0.2519, 0.887, 0.7774], ["H", "2i", 0.2829, 0.3774, 0.5317], ["H", "2i", 0.3345, 0.8817, 0.4881], ["H", "2i", 0.3893, 0.437, 0.921], ["H", "2i", 0.4189, 0.4848, 0.6536], ["B", "2i", 0.382, 0.2463, 0.1554], ["N", "2i", 0.2143, 0.2673, 0.1162], ["Cl", "2i", 0.3256, 0.4509, 0.2348], ["Cl", "2i", 0.3829, 0.842, 0.0277], ["Cl", "2i", 0.4195, 0.096, 0.2997]], "relaxed_in": "r²SCAN+rVV10", "starting_structure": "a measured one from the Crystallography Open Database"}, "values": {"r²SCAN_gap_without_the_coupling_eV": 1.94, "r²SCAN_gap_with_the_coupling_eV": 1.94, "valence_top_at": "zone-boundary point k = (0, 0, 0.5)", "conduction_bottom_at": "zone-boundary point k = (0, 0, 0.5)", "valence_spin_splitting_meV": 0, "valence_spin_splitting_coefficient_α_eV_Å": 0, "conduction_spin_splitting_meV": 0, "conduction_spin_splitting_coefficient_α_eV_Å": 0}, "ground_state": {"method": "r²SCAN+rVV10", "program": "dft", "energy_above_hull_meV_per_atom": 174, "magnetic_order": "none"}, "notes_on_the_results": {"notes": ["Without the coupling, neither edge is a threefold level that lies clear of the other bands, so no split-off energy is given.", "The remaining notes are on the crystal's structure and ground state.", "In our tests on crystals of molecules, so narrow a gap in r²SCAN+rVV10 was typically 25 to 40% narrower than HSE06's, which may itself be too narrow."]}, "run_times": {"this_property": ["r²SCAN single point, 2 runs (54 atoms): 6 s (3×3×3 k-mesh) and 15 s (80 k-points) on 16 vCPUs (AMD EPYC).", "r²SCAN single point with band energies, 2 runs (54 atoms, 3×3×3 k-mesh): 11 s (bands at 15 k-points) and 31 s (bands at 106 k-points) on 16 vCPUs.", "r²SCAN+SOC single point with band energies (54 atoms, 3×3×3 k-mesh, with a search for the band edges over many further k-points): 27 s on 16 vCPUs (AMD EPYC).", "Together these used 24 vCPU-minutes."]}}